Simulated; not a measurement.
{"formula": "FePdPt2O6", "space_group": "Cmmm", "property": "infrared spectrum", "method": {"name": "r²SCAN+U (U = 2.5 eV on Fe), from the harmonic vibrations at Γ and the Born charges, with those charges from Berry phases, and with the electronic permittivity in HSE06", "program": "dft", "known_error": "In our tests of r²SCAN on 200 measured infrared and Raman lines of 41 crystals, half of the frequencies were within 1.6% and nine in ten within 7%, soft ones worst, but no intensity was compared with a measurement; none of those tests was on a magnet."}, "notes": ["In our tests HSE06's electronic permittivity was 5% below the measured one in MnO, and 7 to 25% below PBEsol+U's in four oxides.", "By symmetry, the optical modes are 3Ag + 3B1g + B2g + 2B3g, seen in Raman spectra alone; 4B1u + 6B2u + 6B3u, seen in infrared spectra alone; and 2Au, seen in neither.", "Only a few kinds of bond are examined in naming a mode's motion, so it may also stretch others.", "The lines are at their harmonic, transverse frequencies. Stability away from Γ wasn't calculated. Intensities are areas, averaged over directions and for a mole of the formula as it's written. A relative one has the largest as 100, and is null where symmetry forbids the line. Brackets give the direction of the field that is absorbed. Only the main shares of the kinetic energy are given.", "The values leave out spin–orbit coupling.", "The remaining notes are on the crystal's structure and ground state.", "In our tests on oxides, the gap in r²SCAN with a U missed measured ones by 0.5 eV on average, and was about as often too wide as too narrow.", "r²SCAN+U can choose the wrong magnetic order, or give one to a crystal that really has none."], "structure": {"cell": {"a": 7.1, "b": 10.017, "c": 3.155}, "sites": [["Fe", "2a", 0, 0, 0], ["Pd", "2b", 0.5, 0, 0], ["Pt", "4f", 0.25, 0.25, 0.5], ["O", "4j", 0, 0.151, 0.5], ["O", "8p", 0.2113, 0.372, 0]], "relaxed_in": "r²SCAN+U (U = 2.5 eV on Fe)", "starting_structure": "a calculated one from the Open Quantum Materials Database"}, "values": {"infrared_active_lines": 16, "strongest_line_cm-1": 616, "its_intensity_km_per_mol": 1442, "total_intensity_km_per_mol": 3864, "highest_polar_longitudinal_frequency_cm-1": 728, "lines": [{"frequency_cm-1": 120, "symmetry": "B3u (∥ a)", "relative_intensity": 4, "raman_active": false, "kinetic_energy": "Fe 69%, Pt 27%"}, {"frequency_cm-1": 128, "symmetry": "Au", "relative_intensity": null, "raman_active": false, "kinetic_energy": "Pt 91%"}, {"frequency_cm-1": 145, "symmetry": "B2u (∥ b)", "relative_intensity": 6, "raman_active": false, "kinetic_energy": "Pt 48%, Fe 32%"}, {"frequency_cm-1": 150, "symmetry": "B1u (∥ c)", "relative_intensity": 6, "raman_active": false, "kinetic_energy": "Fe 63%, Pd 35%"}, {"frequency_cm-1": 168, "symmetry": "B1u (∥ c)", "relative_intensity": 0, "raman_active": false, "kinetic_energy": "Pd 47%, Pt 27%, Fe 25%"}, {"frequency_cm-1": 171, "symmetry": "B3u (∥ a)", "relative_intensity": 0, "raman_active": false, "kinetic_energy": "Pt 67%, Fe 20%"}, {"frequency_cm-1": 230, "symmetry": "B2u (∥ b)", "relative_intensity": 4, "raman_active": false, "kinetic_energy": "Fe 54%, Pt 40%"}, {"frequency_cm-1": 233, "symmetry": "B3u (∥ a)", "relative_intensity": 0, "raman_active": false, "kinetic_energy": "Pd 61%, Pt 28%"}, {"frequency_cm-1": 273, "symmetry": "B2u (∥ b)", "relative_intensity": 4, "raman_active": false, "kinetic_energy": "Pd 63%, Pt 31%"}, {"frequency_cm-1": 289, "symmetry": "B3g", "relative_intensity": null, "raman_active": true, "kinetic_energy": "O 100%"}, {"frequency_cm-1": 302, "symmetry": "B1g", "relative_intensity": null, "raman_active": true, "kinetic_energy": "O 100%"}, {"frequency_cm-1": 369, "symmetry": "Ag", "relative_intensity": null, "raman_active": true, "kinetic_energy": "O 100%"}, {"frequency_cm-1": 379, "symmetry": "B1u (∥ c)", "relative_intensity": 11, "raman_active": false, "kinetic_energy": "O 93%"}, {"frequency_cm-1": 439, "symmetry": "B2u (∥ b)", "relative_intensity": 0, "raman_active": false, "kinetic_energy": "O 96%"}, {"frequency_cm-1": 490, "symmetry": "Ag", "relative_intensity": null, "raman_active": true, "kinetic_energy": "O 100%"}, {"frequency_cm-1": 517, "symmetry": "B3u (∥ a)", "relative_intensity": 9, "raman_active": false, "kinetic_energy": "O 81%"}, {"frequency_cm-1": 546, "symmetry": "B2u (∥ b)", "relative_intensity": 17, "raman_active": false, "kinetic_energy": "O 86%"}, {"frequency_cm-1": 554, "symmetry": "B3g", "relative_intensity": null, "raman_active": true, "kinetic_energy": "O 100%", "motion": "stretches Pt–O"}, {"frequency_cm-1": 564, "symmetry": "B2g", "relative_intensity": null, "raman_active": true, "kinetic_energy": "O 100%", "motion": "stretches Pt–O"}, {"frequency_cm-1": 607, "symmetry": "Au", "relative_intensity": null, "raman_active": false, "kinetic_energy": "O 91%", "motion": "stretches Pt–O"}, {"frequency_cm-1": 616, "symmetry": "B1u (∥ c)", "relative_intensity": 100, "raman_active": false, "kinetic_energy": "O 89%", "motion": "stretches Pt–O"}, {"frequency_cm-1": 627, "symmetry": "B3u (∥ a)", "relative_intensity": 65, "raman_active": false, "kinetic_energy": "O 95%", "motion": "stretches Pt–O"}, {"frequency_cm-1": 632, "symmetry": "B1g", "relative_intensity": null, "raman_active": true, "kinetic_energy": "O 100%", "motion": "stretches Pt–O"}, {"frequency_cm-1": 680, "symmetry": "B1g", "relative_intensity": null, "raman_active": true, "kinetic_energy": "O 100%", "motion": "stretches Pd–O and Pt–O"}, {"frequency_cm-1": 692, "symmetry": "B2u (∥ b)", "relative_intensity": 35, "raman_active": false, "kinetic_energy": "O 91%", "motion": "stretches Pd–O and Pt–O"}, {"frequency_cm-1": 711, "symmetry": "Ag", "relative_intensity": null, "raman_active": true, "kinetic_energy": "O 100%", "motion": "stretches Pd–O and Pt–O"}, {"frequency_cm-1": 720, "symmetry": "B3u (∥ a)", "relative_intensity": 7, "raman_active": false, "kinetic_energy": "O 90%", "motion": "stretches Pd–O and Pt–O"}]}, "ground_state": {"method": "r²SCAN+U", "program": "dft", "energy_above_hull_meV_per_atom": 8, "magnetic_order": "antiferromagnetic"}, "notes_on_the_results": {"notes": ["The Born charges, as means over directions and each element's atoms, are 2.38 for Fe, 1.10 for Pd, 2.74 for Pt and −1.49 for O. A line's dipole needn't follow from the mean Born charges, since their principal values run from 1.91 to 3.15 for Fe, from −0.72 to 2.12 for Pd, from 0.27 to 4.80 for Pt and from −2.69 to −0.37 for O."]}, "run_times": {"this_property": ["r²SCAN+U finite-difference Γ-point phonons with their ground state (20 atoms, 5×5×5 k-mesh, spin-polarised): 8.2 min on 16 vCPUs (AMD EPYC).", "r²SCAN+U single point with Berry-phase polarisation, 14 runs (20 atoms, 6×6×6 k-mesh, spin-polarised): 20 to 85 s each on 16 vCPUs (AMD EPYC), summing to 11 min.", "HSE06 single point (20 atoms, 45 k-points, spin-polarised): 3.4 min on 16 vCPUs (AMD EPYC).", "HSE06 DFPT permittivity and Born charges with their ground state (20 atoms, 45 k-points, further k-points of its own for the field's response, spin-polarised): 7.3 min on 32 vCPUs (AMD EPYC).", "Together these used 10 vCPU-hours."]}}